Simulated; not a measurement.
{"formula": "OsO2", "space_group": "P4_2/mnm", "property": "relaxed structure and ground state", "method": {"name": "AM05", "program": "VASP 6.6.1", "in_general": "The crystal is relaxed with density functional theory in VASP, a plane-wave PAW code, using AM05, a GGA functional, with spin. DFT starts from a learned potential's guess (PET-MAD or PET-OMat) where that lies near the starting structure, and from the starting structure too where the guess goes far. A few collinear magnetic orders are tried wherever a moment survives, and the relaxation keeps the starting symmetry unless such an order lowers it. All this is at 0 K, for perfectly ordered crystals, without zero-point energy, spin–orbit coupling, a Hubbard U or long-range dispersion forces. VASP gives the energies, forces and stresses, and our own optimiser moves the atoms and the cell, with the stress corrected for the finite cutoff."}, "values": {"volume_Å3_per_atom": 10.53, "density_g_per_cm3": 11.68, "band_gap_eV": 0.0, "magnetic_order": "none"}, "structure": {"cell": {"a": 4.46, "c": 3.175}, "sites": [["Os", "2a", 0, 0, 0], ["O", "4f", 0.3086, 0.3086, 0]], "relaxed_in": "AM05", "starting_structure": "a measured one from the Crystallography Open Database", "before_relaxation": {"space_group": "P4_2/mnm", "cell": {"a": 4.5, "c": 3.184}, "sites": [["Os", "2a", 0, 0, 0], ["O", "4f", 0.3081, 0.3081, 0]]}}, "measured": ["Measured at an unlisted temperature: a = 4.500 Å and c = 3.184 Å (Baur and Khan, Acta Crystallographica B, 1971; COD 9007542). The relaxed volume is 2.0% smaller. In the measured cell, the relaxed fractional coordinates put every atom within 0.01 Å of its measured place."], "notes_on_the_results": {"notes": ["Relaxed OsO₂: space group P4_2/mnm, 6 atoms in the primitive cell, 10.53 Å³ per atom, 11.68 g/cm³", "Neighbours: Os has 6 O (2 at 1.95 and 4 at 1.99 Å) [OsO₆ octahedron, angles 74 to 106°]. O has 3 Os (1 at 1.95 and 2 at 1.99 Å). The shortest Os–Os distance is 3.18 Å.", "Elemental O couldn't be calculated in AM05, so there is no formation energy.", "Magnetism: no moments. No lower state came from starting with parallel or opposed spins.", "Band gap (AM05): none, so it is a metal. The density of states at the Fermi level, averaged over about 0.1 eV, is 0.47 per eV per atom."]}, "run_times": {"this_calculation": ["VASP, AM05 single point, 10 runs: from 16 s (6 atoms, 72 k-points, spin-polarised, light settings) to 2.0 min (12 atoms, 96 k-points, spin-polarised, light settings) on 16 vCPUs, summing to 7.6 min.", "The learned potential PET-OMat, finite-difference Hessian to precondition DFT's relaxation, 2 runs (6 atoms): 8 s each on 4 vCPUs (AMD EPYC).", "VASP, AM05 relaxation, 2 runs (6 atoms): 52 s (300 k-points, 4 steps) and 69 s (700 k-points, 3 steps) on 16 vCPUs.", "VASP, AM05 single point with band energies (6 atoms, 686 k-points, bands at 181 k-points): 44 s on 16 vCPUs (Intel Xeon).", "Together these used 2.8 vCPU-hours."]}}